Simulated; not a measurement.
{"formula": "LaMgGe", "space_group": "P4/nmm", "property": "surface energy and work function", "of": {"face": "(0 0 1)", "termination": "La, with Ge at 1.00 Å beneath it as cut"}, "method": {"name": "r²SCAN on a slab", "program": "dft", "known_error": "In our r²SCAN tests on four faces of Fe and Ni, work functions were 0.25 to 1.0 eV too low, and Fe's mean surface energy matched measurement; other magnets' are untested."}, "notes": ["The slab was started in the crystal's magnetic order, and no other was tried at the face.", "The surface stress is rough: in our test on one face of a metal, it went from 0.8 to 1.9 N/m with the mesh and the thickness.", "The moments are sizes, for each element's outermost atoms, however deep those lie. Each is within a sphere whose radius is about 0.4 of its atom's shortest bond, so a change in that bond at the face changes the value by that alone.", "The cut breaks 21.0 La–La (3.84 Å) and 10.5 La–Ge (3.29 Å) bonds per nm², for the two new faces together.", "The slab is bare and stoichiometric. A learned potential (PET-OMat) chose its cut and starting positions, from which r²SCAN relaxed it. A reconstruction may have been missed, and no other thickness was tried.", "The remaining notes are on the crystal's structure and ground state.", "r²SCAN can give a metal moments that are too large, or that the real one lacks, and can choose the wrong order."], "structure": {"origin_choice": 2, "cell": {"a": 4.369, "c": 7.806}, "sites": [["La", "2c", 0.25, 0.25, 0.3535], ["Mg", "2a", 0.75, 0.25, 0], ["Ge", "2c", 0.25, 0.25, 0.7749]], "relaxed_in": "r²SCAN", "starting_structure": "a calculated one from the Alexandria database", "slab": {"atoms": 12, "thickness_A": 15.6, "surface_cell": {"a": 4.37, "b": 4.37, "gamma": 90.0}}}, "values": {"surface_energy_J_per_m2": 0.83, "work_function_eV": 2.68, "tensile_surface_stress_averaged_over_directions_N_per_m": 1.8, "outer_atoms_move_out_from_slab_middle_A": {"La": -0.02}, "moment_within_spheres_of_topmost_atoms_μB": {"La": 0.26}, "their_moment_within_spheres_in_the_crystal_μB": {"La": 0.31}}, "ground_state": {"method": "r²SCAN", "program": "dft", "energy_above_hull_meV_per_atom": 1, "magnetic_order": "ferromagnetic"}, "run_times": {"this_property": ["The learned potential PET-OMat, first guess at the structure, which DFT may not use (6 atoms): 12 s on 4 vCPUs (AMD EPYC).", "The learned potential PET-OMat, screening and relaxations of candidate slabs, 3 runs (at most 96 atoms): from 28 s (1 face) to 2.1 min (12 faces) on 16 vCPUs (AMD EPYC), summing to 3.3 min.", "r²SCAN relaxation in a fixed cell, 5 runs (spin-polarised, cell with vacuum): from 30 s (12 atoms, 81 k-points, 4 steps) to 2.5 min (18 atoms, 45 k-points, 5 steps) on 16 vCPUs, summing to 6.4 min.", "r²SCAN single point, 9 runs (spin-polarised): from 19 s (12 atoms, 169 k-points, cell with vacuum) to 2.5 min (36 atoms, 52 k-points, cell with vacuum) on 16 vCPUs, summing to 10 min.", "Together these used 5.4 vCPU-hours.", "These runs were for 4 cuts of its faces together."]}}